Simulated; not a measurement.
{"formula": "AuInZrS3", "space_group": "Cmcm", "property": "relaxed structure and formation energy", "method": {"name": "r²SCAN", "program": "dft", "known_error": "On compounds other than oxides and halides in our tests, it missed measured formation enthalpies by 0.06 eV per atom and volumes by 1.6% on average. Its competing phases and elements may have used any of our builds. Put on one zero, their energies agreed within 0.13 meV per atom in nine of ten, but about one magnetic run in fifty ended in another state."}, "notes": ["The values with spin–orbit coupling rest on a further run, with no atom moved. All the others leave it out.", "The hull is built from a list of measured and predicted phases of these elements, in the same method. Most of those were relaxed by a learned potential and then loosely by DFT, which in a few left the potential's cell as it was.", "In our tests the cohesive energies of 22 transition metals missed by 0.4 eV per atom on average, and a compound carries its elements' errors in proportion.", "A label such as S1 counts that element's sites, in the structure's order.", "Our list of phases has no other structure of this formula, so none was compared."], "caution": "Some of these results are doubtful; see the notes after them.", "values": {"formation_energy_eV_per_atom": -1.036, "energy_above_hull_meV_per_atom": 105, "cohesive_energy_eV_per_atom": 4.43, "band_gap_eV": 0.26, "gap_is_direct": false, "least_direct_gap_eV": 0.52, "density_g_per_cm3": 6.05, "volume_Å3_per_atom": 22.85, "magnetic_order": "none", "formation_energy_with_spin_orbit_eV_per_atom": -1.032, "band_gap_with_spin_orbit_eV": 0.23, "least_direct_gap_with_spin_orbit_eV": 0.49, "dimensions_of_bonding": 3, "is_polar": false, "nearest_neighbours_Å": {"Au–S": 2.4, "Zr–S": 2.57, "In–S": 2.7}, "neighbours": {"Au": "2 S at 2.40 Å (135° apart) and 2 In at 2.78 Å", "In": "4 S (2 at 2.70 and 2 at 2.93 Å) and 2 Au at 2.78 Å [InS₄, all to one side, with angles of 78, 86 and 146°]", "Zr": "6 S (4 at 2.57 and 2 at 2.60 Å) and 2 Zr at 3.70 Å [ZrS₆ octahedron, angles 86 to 94°]", "S1": "2 Zr at 2.60 Å and 2 In at 2.70 Å", "S2": "1 Au at 2.40 Å, 2 Zr at 2.57 Å and 1 In at 2.93 Å"}, "shortest_distances_of_other_pairs_Å": {"Au–Au": 3.7, "In–In": 3.7}, "lowest_mixture_of_other_formulas": [{"formula": "ZrS2", "space_group": "P-3m1", "share_of_atoms": 0.5, "formation_energy_eV_per_atom": -1.793, "structure_is_from": "the Materials Project"}, {"formula": "In2S3", "space_group": "I4_1/amd", "share_of_atoms": 0.278, "formation_energy_eV_per_atom": -0.767, "structure_is_from": "the Materials Project"}, {"formula": "Au10In3", "space_group": "P6_3/m", "share_of_atoms": 0.206, "formation_energy_eV_per_atom": -0.131, "structure_is_from": "the Materials Project"}, {"formula": "AuIn", "space_group": "Cmcm", "share_of_atoms": 0.016, "formation_energy_eV_per_atom": -0.28, "structure_is_from": "our own calculations"}], "energy_above_that_mixture_meV_per_atom": 105}, "structure": {"cell": {"a": 3.697, "b": 14.765, "c": 10.046}, "sites": [["Au", "4c", 0, 0.3187, 0.25], ["In", "4c", 0, 0.6782, 0.25], ["Zr", "4a", 0, 0, 0], ["S", "4c", 0, 0.045, 0.25], ["S", "8f", 0, 0.3805, 0.0288]], "relaxed_in": "r²SCAN", "before_relaxation": {"source": "a calculated one from the Open Quantum Materials Database", "space_group": "Cmcm", "cell": {"a": 3.728, "b": 14.879, "c": 10.084}, "sites": [["Au", "4c", 0, 0.327, 0.25], ["In", "4c", 0, 0.6821, 0.25], ["Zr", "4a", 0, 0, 0], ["S", "4c", 0, 0.0467, 0.25], ["S", "8f", 0, 0.3803, 0.0263]]}}, "notes_on_the_results": {"notes": ["DFT reaches this structure both by itself and after a learned potential has taken the relaxation's first steps. No distortion of lower symmetry was looked for, except any that an order of spins or orbitals brings, so the crystal may be unstable against one.", "With a gap as narrow as this crystal's, r²SCAN can put the wrong valley lowest, as it does in Ge.", "Through its 4 S, In shares edges with 4 Zr, and corners with 2 In (In–S–In 86°). Through its 6 S, Zr shares edges with 4 In and 2 Zr, and corners with 2 Zr (Zr–S–Zr 150°). That count leaves out Au.", "The formation energy is relative to fcc Au, tetragonal In, ω-Zr (lower in r²SCAN than its usual form) and orthorhombic S₈.", "No moments survive from a start with parallel spins.", "The band gap is indirect, from a point near k = (0.19, 1, 0) to a point near k = (0.4, 1, 0.48). The least direct gap lies at a point near k = (0.4, 1, 0.44). Here k is in the reciprocal axes of the conventional cell.", "In r²SCAN, a gap as narrow as this crystal's is often half the real one, or less."]}, "run_times": {"relaxation_and_ground_state": ["The learned potential PET-MAD, first guess at the structure, which DFT may not use (12 atoms): 11 s on 4 vCPUs (Intel Xeon).", "r²SCAN single point, 8 runs (12 atoms): from 10 s (81 k-points, light settings) to 17 s (192 k-points) on 4 vCPUs (AMD EPYC), summing to 1.9 min.", "r²SCAN relaxation (12 atoms, 80 k-points, 6 steps): 13 s on 16 vCPUs (AMD EPYC).", "r²SCAN relaxation (12 atoms, 48 k-points, 5 steps): 17 s on 4 vCPUs (AMD EPYC).", "r²SCAN single point with band energies, 2 runs (12 atoms, 120 k-points): 9 s (bands at 65 k-points) and 11 s (bands at 101 k-points) on 16 vCPUs (AMD EPYC).", "r²SCAN single point with band energies, 3 runs (12 atoms, 120 k-points): from 15 s (bands at 36 k-points) to 17 s (bands at 30 k-points) on 4 vCPUs (AMD EPYC), summing to 49 s.", "r²SCAN+SOC single point with band energies (12 atoms, 81 k-points, bands at 13 k-points): 12 s on 16 vCPUs (AMD EPYC).", "Together these used 25 vCPU-minutes."]}}